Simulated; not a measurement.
{"formula": "C14H15N3OS", "space_group": "P2_1", "property": "Bader charges", "method": {"name": "r²SCAN+rVV10, with Bader's analysis of the density", "program": "our DFT code", "known_error": "In our tests on over 100 crystals, our DFT code's and VASP's mean charges of an element differed by 0.01 e in the median, and by about 0.3 e at most, in perchlorates, where our DFT code's match a calculation with all the electrons."}, "notes": ["Sites are numbered by element in the order of the structure's list, and are given only where an element's atoms differ by 0.05 e or more.", "A Bader charge is not an oxidation state: in a salt it's usually smaller, and in an alloy it also counts how the atoms share the space.", "Our own script averages the atoms' charges, and gives any maximum of the density on a bond between two like atoms of a non-metal or metalloid to those atoms.", "The remaining notes are on the crystal's structure and ground state.", "In a crystal of molecules, the gap in r²SCAN+rVV10 was typically 35 to 45% narrower than by G₀W₀ in our tests."], "structure": {"cell": {"a": 6.243, "b": 7.314, "c": 13.79, "beta": 102.28}, "sites": [["C", "2a", 0.0276, 0, 0.2169], ["C", "2a", 0.0365, 0.8807, 0.3814], ["C", "2a", 0.032, 0.0067, 0.4687], ["C", "2a", 0.1428, 0.0539, 0.139], ["C", "2a", 0.2165, 0.1774, 0.9826], ["C", "2a", 0.2426, 0.9488, 0.6801], ["C", "2a", 0.3297, 0.5492, 0.2671], ["C", "2a", 0.3469, 0.007, 0.1244], ["C", "2a", 0.3541, 0.0285, 0.6114], ["C", "2a", 0.3551, 0.9213, 0.7765], ["C", "2a", 0.3666, 0.0332, 0.3536], ["C", "2a", 0.3649, 0.1515, 0.4449], ["C", "2a", 0.3889, 0.0779, 0.0352], ["C", "2a", 0.4252, 0.4723, 0.1951], ["H", "2a", 0.0465, 0.4382, 0.4782], ["H", "2a", 0.0673, 0.6276, 0.5587], ["H", "2a", 0.0713, 0.9115, 0.6595], ["H", "2a", 0.1291, 0.7565, 0.4076], ["H", "2a", 0.1289, 0.345, 0.6571], ["H", "2a", 0.1586, 0.5916, 0.2489], ["H", "2a", 0.2075, 0.2523, 0.9141], ["H", "2a", 0.2721, 0.8596, 0.8299], ["H", "2a", 0.282, 0.2808, 0.4202], ["H", "2a", 0.3314, 0.4512, 0.1205], ["H", "2a", 0.429, 0.1142, 0.2994], ["H", "2a", 0.4633, 0.9243, 0.1751], ["H", "2a", 0.4733, 0.9143, 0.3745], ["H", "2a", 0.4679, 0.6825, 0.5172], ["H", "2a", 0.4583, 0.5577, 0.9882], ["O", "2a", 0.1735, 0.4769, 0.8043], ["N", "2a", 0.1455, 0.9694, 0.3106], ["N", "2a", 0.253, 0.063, 0.5144], ["N", "2a", 0.4337, 0.5765, 0.3611], ["S", "2a", -0.001, 0.6819, 0.9593]], "relaxed_in": "r²SCAN+rVV10", "starting_structure": "a measured one from the Crystallography Open Database"}, "values": {"mean_charges_e": {"C": 0.27, "H": 0.07, "O": -1.24, "N": -1.28, "S": 0.28}, "charges_of_unlike_sites_e": {"C1": 1.49, "C2": 0.34, "C3": 0.38, "C4": -0.25, "C5": -0.31, "C6": -0.04, "C7": 0.53, "C8": 0.0, "C9": 1.02, "C10": -0.03, "C11": 0.35, "C12": 0.36, "C13": 0.01, "C14": -0.03, "H1": 0.04, "H2": 0.02, "H3": 0.03, "H4": 0.05, "H5": 0.09, "H6": 0.05, "H7": 0.15, "H8": 0.08, "H9": 0.02, "H10": 0.07, "H11": 0.08, "H12": 0.12, "H13": 0.04, "H14": 0.08, "H15": 0.08}, "mean_basin_volumes_Å3": {"C": 9.7, "H": 6.1, "O": 17.7, "N": 12.2, "S": 24.9}}, "ground_state": {"method": "r²SCAN+rVV10", "program": "our DFT code", "energy_above_hull_meV_per_atom": 205, "magnetic_order": "none"}, "run_times": {"this_property": ["Our DFT code, r²SCAN+rVV10 single point with Bader charges (68 atoms, 75 k-points): 53 s on 16 vCPUs (AMD EPYC)."]}}